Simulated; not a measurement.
{"formula": "BaAg3Al2", "space_group": "Cmcm", "property": "relaxed structure and formation energy", "method": {"name": "r²SCAN", "program": "dft", "known_error": "On alloys and other crystals with few anions or none in our tests, it missed measured formation enthalpies by 0.05 eV per atom and volumes by 1.5% on average. Its competing phases and elements may have used any of our builds. Put on one zero, their energies agreed within 0.13 meV per atom in nine of ten, but about one magnetic run in fifty ended in another state."}, "notes": ["A learned potential took the relaxation's first steps, and DFT finished it. No distortion of lower symmetry was looked for, except any that an order of spins or orbitals brings, so the crystal may be unstable against one.", "The hull is built from a list of measured and predicted phases of these elements, in the same method. Most of those were relaxed by a learned potential and then loosely by DFT, which in a few left the potential's cell as it was.", "In our tests the cohesive energies of 22 transition metals missed by 0.4 eV per atom on average, and a compound carries its elements' errors in proportion.", "The states at the Fermi level are averaged over about 0.1 eV.", "A label such as Ag1 counts that element's sites, in the structure's order.", "The formation energy is relative to bcc Ba, fcc Ag and fcc Al.", "Our list of phases has no other structure of this formula, so none was compared."], "structure": {"cell": {"a": 11.107, "b": 8.773, "c": 5.514}, "sites": [["Ba", "4c", 0, 0.1745, 0.25], ["Ag", "4c", 0, 0.5642, 0.25], ["Ag", "8g", 0.1999, 0.7732, 0.25], ["Al", "8e", 0.2958, 0, 0]], "relaxed_in": "r²SCAN", "before_relaxation": {"source": "a calculated one from the Open Quantum Materials Database", "space_group": "Cmcm", "cell": {"a": 11.142, "b": 8.776, "c": 5.562}, "sites": [["Ba", "4c", 0, 0.1729, 0.25], ["Ag", "4c", 0, 0.565, 0.25], ["Ag", "8g", 0.198, 0.7761, 0.25], ["Al", "8e", 0.2968, 0, 0]]}}, "values": {"formation_energy_eV_per_atom": -0.293, "energy_above_hull_meV_per_atom": 0, "cohesive_energy_eV_per_atom": 3.26, "band_gap_eV": 0.0, "states_at_fermi_level_per_eV_per_atom": 0.45, "unenhanced_sommerfeld_coefficient_mJ_per_K2_per_mol_of_atoms": 1.05, "density_g_per_cm3": 6.36, "volume_Å3_per_atom": 22.39, "magnetic_order": "none", "dimensions_of_bonding": 3, "is_polar": false, "nearest_neighbours_Å": {"Ag–Al": 2.64, "Ba–Ag": 3.42}, "neighbours": {"Ba": "11 Ag (9 at 3.42 to 3.59 and 2 at 4.16 Å), 8 Al (4 at 3.88 and 4 at 3.90 Å) and 2 Ba at 4.12 Å", "Ag1": "4 Al at 2.71 Å, 4 Ag (2 at 2.88 and 2 at 2.98 Å) and 3 Ba (1 at 3.42 and 2 at 3.59 Å)", "Ag2": "4 Al (2 at 2.64 and 2 at 2.77 Å), 3 Ag (1 at 2.88 and 2 at 3.00 Å) and 4 Ba (1 at 3.44, 2 at 3.57 and 1 at 4.16 Å)", "Al": "6 Ag (2 at 2.64, 2 at 2.71 and 2 at 2.77 Å), 2 Al at 2.76 Å and 4 Ba (2 at 3.88 and 2 at 3.90 Å) [distorted icosahedron]"}, "lowest_mixture_of_other_formulas": [{"formula": "Ba2Ag5Al5", "space_group": "Amm2", "share_of_atoms": 0.8, "formation_energy_eV_per_atom": -0.306, "structure_is_from": "the Materials Project"}, {"formula": "BaAg5", "space_group": "P6/mmm", "share_of_atoms": 0.2, "formation_energy_eV_per_atom": -0.164, "structure_is_from": "the Materials Project"}], "energy_above_that_mixture_meV_per_atom": -15}, "notes_on_the_results": {"notes": ["The relaxed crystal is itself among the listed phases, one from OQMD.", "No lower state came from starting with parallel spins."]}, "run_times": {"relaxation_and_ground_state": ["The learned potential PET-MAD, first guess at the structure, which DFT may not use (12 atoms): 11 s on 4 vCPUs (Intel Xeon).", "r²SCAN single point, 4 runs (12 atoms): from 9 s (120 k-points, light settings) to 19 s (120 k-points, spin-polarised, light settings) on 4 vCPUs (AMD EPYC), summing to 62 s.", "r²SCAN single point (12 atoms, 336 k-points): 8 s on 16 vCPUs (AMD EPYC).", "r²SCAN relaxation (12 atoms, 180 k-points, 6 steps): 13 s on 16 vCPUs (AMD EPYC).", "r²SCAN single point with band energies (12 atoms, 180 k-points, bands at 137 k-points): 15 s on 16 vCPUs (AMD EPYC).", "Together these used 14 vCPU-minutes."]}}